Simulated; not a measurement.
{"what": "The passage of one Fe atom through monolayer 1H-TaS₂ with O in place of one S of the upper face.", "series": ["Metals through monolayer 1H-TaS₂ with O in place of one S of the upper face (the metal changes)", "Fe through openings in monolayer 1H-TaS₂ (the opening changes)", "Fe through sheets with O in place of one chalcogen of the upper face (the sheet changes)"], "method": "Plane-wave PAW DFT in our DFT code, with a smooth cutoff about 540 eV, Gaussian smearing of 0.1 eV, a dipole correction and a search for lower electronic states at each minimum and top. Structures, and every value that names no other method, are from rev-vdW-DF2 on a shifted 2×2 k-mesh, at its own lattice constant. The values of r²SCAN+rVV10, RPBE are single points at those structures, and not their own minima or saddles. RPBE has no dispersion. In our tests r²SCAN+rVV10 made cells of this sheet magnetic with no guest, which is probably false and makes that method's values noisy. Each value under energies includes the change that rev-vdW-DF2 gave on a shifted 4×4 k-mesh. The periodic cell is neutral, with one guest, and the sheet free-standing, with no substrate, metal film or field. Energies are static, with no zero-point or thermal terms, and with collinear spin and no spin–orbit coupling.", "search": "The learned potential PET-MAD-S 1.6 proposed the structures: it dropped the atom on up to ten spots of each face (or of one, where they're alike) and put it at 16 random places in the sheet, all within 2.5 Å of the defect's middle, and relaxed 14 ways through, of which 3 had their minima relaxed in DFT. The minima and tops given here were then relaxed in rev-vdW-DF2, with every atom free and the cell fixed, the tops by a climbing elastic band. The atom was also dropped into the widest channel in rev-vdW-DF2 itself. The path is the lowest over all those hops, which may be joined through copies by symmetry. Hops that looked far lower than the highest weren't climbed. No path was tried on which the atom stays behind in place of one of the sheet's, so a lower route may exist.", "lab_check": "The barriers are unchecked, as we found no measured one for a metal's passage through a known opening. Against related measurements, mostly on supported sheets or bulk crystals, r²SCAN+rVV10 missed two of our marks. Taking a top under the free atom's energy plus 0.3 eV as passable, it gave 4 of 5 reported outcomes (3 of them inferred with DFT's help), but not the only one that was blocked, Au at bilayer silica. For K on graphene it gave a binding 46% (0.46 eV) stronger, and a height just over 7% lower, than those on graphite, against marks of 25% and 7%. It met our marks on 6 bond lengths in graphene's holes (1.2% off on average; 4 are EXAFS fits of N-doped carbon powders) and on adatoms' sites and magnetism (5 of 6 right, but not Co's site).", "known_errors": "The search can miss a lower path or minimum. A second one, with other random starts and twice the effort, moved 5 of 58 random cases' barriers by over 0.1 eV: one down by 0.4 eV (53%), and four up by 8 to 14%. Another learned potential led DFT to a barrier over 0.1 eV lower in 2 of 27 (by 4 to 5%), and to such a deeper minimum in 1 of 28 (by 7% of its binding). Cells about twice as large moved 10 barriers by 0.05 eV on average (1.5% of their mean, but 45% of the smallest), and their binding energies by up to 7%, though the cases that depend most on the k-mesh weren't among them. In 4 cases VASP, on the same structures, differed by up to 0.02 eV in the barrier (at most 8%) and up to 0.13 eV in the binding energy (29% of that one).", "definitions": "A minimum counts if the guest has pulled none of the sheet's atoms from its place and lies within 3.3 Å of the defect's axis, or else only where no other was found. A landing is the lowest such one that an atom dropped from that side relaxed into, which can lie within the sheet, or at which the proposed paths stopped at over 2.1 Å from the middle on that side, if the way from there has the same top. A barrier is the path's top over that landing, so it leaves out the energy to get away again afterwards. The binding energy is the free atom's and the empty sheet's, less that of the deepest minimum that counts, which needn't lie on the path. A height is over the sheet's middle plane, as that lies about the atom. The solid metal is bcc Fe.", "empty_sheet": {"cell": "Ta16O1S31", "unstrained_lattice_constant_A": 3.325, "faces_are_alike": false, "widest_straight_channel_radius_to_the_nuclei_A": 1.86, "cell_moment_muB": {"rev-vdW-DF2": 0.0, "r²SCAN+rVV10": 0.16, "RPBE": 0.0}, "work_function_of_the_upper_face_eV": 6.12, "about": "This is the lowest form that was found from starts near the plain cut. One whose atoms have hopped to other sites could be lower.", "largest_move_as_the_opening_relaxed_A": 0.2}, "free_atom_moment_muB": {"rev-vdW-DF2": 4.0, "r²SCAN+rVV10": 4.0, "RPBE": 4.0}, "outcome": "In rev-vdW-DF2 the cell's moment is 5 μB at the upper landing and 1 at the top, so the barrier assumes that the spin changes freely on the way.", "energies": {"barrier_from_above_eV": {"rev-vdW-DF2": 2.13, "r²SCAN+rVV10": 2.69, "RPBE": 2.4}, "barrier_from_below_eV": {"rev-vdW-DF2": 2.32, "r²SCAN+rVV10": 2.82, "RPBE": 2.62}, "binding_energy_eV": {"rev-vdW-DF2": 4.57, "r²SCAN+rVV10": 3.67, "RPBE": 3.6}, "top_over_the_free_atom_eV": {"rev-vdW-DF2": -2.08, "r²SCAN+rVV10": -1.4, "RPBE": -1.05}, "top_over_the_deepest_minimum_eV": {"rev-vdW-DF2": 2.48, "r²SCAN+rVV10": 2.27, "RPBE": 2.55}, "deepest_minimum_over_the_solid_metal_eV": {"rev-vdW-DF2": 0.47}, "top_over_the_solid_metal_eV": {"rev-vdW-DF2": 2.95}, "deepest_minimum_over_an_adatom_on_the_perfect_sheet_eV": {"rev-vdW-DF2": -0.24, "r²SCAN+rVV10": 0.29, "RPBE": -0.05}, "top_over_an_adatom_on_the_perfect_sheet_eV": {"rev-vdW-DF2": 2.25, "r²SCAN+rVV10": 2.56, "RPBE": 2.5}}, "rates": {"about": "log₁₀ of the passages a second of an atom at the upper landing, by Arrhenius's law with an assumed, and not calculated, attempt frequency of 10¹³ per second. It leaves out getting away on the far side, and the atom's leaving by easier ways.", "at_100_C": {"rev-vdW-DF2": -15.8, "r²SCAN+rVV10": -23.3, "RPBE": -19.4, "spread_in_decades": 7.6}, "at_400_C": {"rev-vdW-DF2": -2.9, "r²SCAN+rVV10": -7.1, "RPBE": -5.0, "spread_in_decades": 4.2}}, "landing_from_above": {"height_A": 1.98, "nearest_neighbours_A": {"O": [1.9], "S": [2.19, 2.19], "Ta": [2.7, 2.7, 3.0]}, "guest_hirshfeld_moment_muB": 2.94, "guest_bader_charge_e": 0.77, "largest_move_of_a_sheet_atom_A": 0.15, "cell_moment_muB": {"rev-vdW-DF2": 4.67, "r²SCAN+rVV10": 6.29, "RPBE": 5.12}, "about_the_moments": "On the finer k-mesh rev-vdW-DF2 gives the cell 4.43 μB, so these moments, and the splitting of any levels, come partly from the coarser one.", "work_function_of_the_upper_face_eV": 5.71}, "landing_from_below": {"height_A": -2.01, "nearest_neighbours_A": {"S": [2.15, 2.15, 2.16], "Ta": [2.78, 2.78, 2.82]}, "guest_hirshfeld_moment_muB": 2.72, "guest_bader_charge_e": 0.59, "largest_move_of_a_sheet_atom_A": 0.27, "cell_moment_muB": {"rev-vdW-DF2": 4.33, "r²SCAN+rVV10": 5.68, "RPBE": 4.68}, "work_function_of_the_upper_face_eV": 6.04}, "deepest_minimum": {"nearest_neighbours_A": {"S": [2.15, 2.15, 2.16], "Ta": [2.16]}, "guest_hirshfeld_moment_muB": 0.0, "guest_bader_charge_e": 0.28, "sheet_bonds_opened": ["S–Ta from 2.51 to 3.38 Å", "S–Ta from 2.50 to 3.53 Å", "S–Ta from 2.48 to 3.53 Å"], "largest_move_of_a_sheet_atom_A": 1.14, "cell_moment_muB": {"rev-vdW-DF2": 0.0, "r²SCAN+rVV10": 0.31, "RPBE": 0.0}, "work_function_of_the_upper_face_eV": 5.81}, "top_of_the_path": {"height_A": -0.58, "nearest_neighbours_A": {"S": [2.2, 2.25, 2.26, 2.32], "Ta": [2.35, 2.45, 2.58]}, "guest_hirshfeld_moment_muB": 1.03, "guest_bader_charge_e": 0.33, "sheet_bonds_opened": ["S–Ta from 2.48 to 3.87 Å"], "largest_move_of_a_sheet_atom_A": 0.85, "cell_moment_muB": {"rev-vdW-DF2": 1.29, "r²SCAN+rVV10": 3.05, "RPBE": 1.65}, "work_function_of_the_upper_face_eV": 5.91, "energy_of_bending_the_sheet_alone_eV": 3.08}, "path": {"about": "From above to below, in rev-vdW-DF2, without the finer mesh. Energies count from the landing from above, and the images' include the smearing's entropy.", "steps": [{"minimum_eV": 0.0, "height_A": 1.98, "nearest_neighbours_A": {"O": [1.9], "S": [2.19, 2.19], "Ta": [2.7, 2.7, 3.0]}}, {"hop": "climbed", "top_eV": 1.27, "images_height_A": [1.98, 1.71, 1.5, 1.44, 1.59, 1.88, 1.97, 1.83, 1.96], "images_eV": [0.0, 0.42, 0.51, 0.42, 0.44, 0.63, 1.26, 0.4, -0.09], "images_cell_moment_muB": [4.7, 2.8, 1.9, 1.4, 2.1, 2.9, 2.8, 3.2, 4.6], "its_dips_relaxed": [{"minimum_eV": 0.17, "height_A": 1.37, "nearest_neighbours_A": {"O": [1.86], "Ta": [2.15, 3.16, 3.17], "S": [2.2, 2.2]}}]}, {"minimum_eV": -0.1, "height_A": 1.96, "nearest_neighbours_A": {"S": [2.14, 2.14, 2.14], "Ta": [2.76, 2.77, 2.86]}}, {"hop": "climbed", "top_eV": 2.14, "images_height_A": [1.96, 1.5, 0.58, 0.37, 0.02, -0.23, -0.58, -1.5, -1.14], "images_eV": [-0.09, 0.66, 2.03, 1.94, 1.44, 2.13, 2.13, 0.89, 0.95], "images_cell_moment_muB": [4.6, 2.9, 0.8, 0.0, 0.0, 0.3, 1.3, 2.6, 2.5], "its_dips_relaxed": [{"minimum_eV": 1.44, "height_A": 0.01, "nearest_neighbours_A": {"S": [2.32, 2.32, 2.33, 2.33, 2.34, 2.34], "Ta": [2.39, 2.39, 2.4]}}, {"minimum_eV": -0.07, "height_A": -1.98, "nearest_neighbours_A": {"S": [2.14, 2.14, 2.15], "Ta": [2.8, 2.81, 2.82]}}]}, {"minimum_eV": 0.96, "height_A": -1.14, "nearest_neighbours_A": {"S": [2.15, 2.23, 2.29, 2.4], "Ta": [2.44, 2.9, 2.97]}}, {"hop": "climbed", "top_eV": 1.07, "images_height_A": [-1.14, -1.28, -1.89, -1.39, -1.67, -1.84, -1.69, -1.53, -1.12], "images_eV": [0.95, 1.07, 0.03, 1.01, 0.39, 0.68, 0.33, -0.2, 0.72], "images_cell_moment_muB": [2.5, 2.2, 3.9, 2.3, 2.3, 2.7, 1.8, 0.0, 1.7], "its_dips_relaxed": [{"minimum_eV": -0.07, "height_A": -1.98, "nearest_neighbours_A": {"S": [2.14, 2.14, 2.15], "Ta": [2.8, 2.81, 2.82]}}, {"minimum_eV": -0.07, "height_A": -1.98, "nearest_neighbours_A": {"S": [2.14, 2.14, 2.15], "Ta": [2.8, 2.81, 2.82]}}]}, {"minimum_eV": 0.72, "height_A": -1.12, "nearest_neighbours_A": {"S": [2.16, 2.19, 2.35, 2.5], "Ta": [2.43, 2.76, 3.13, 3.19]}}, {"hop": "climbed", "top_eV": 0.74, "images_height_A": [-1.12, -1.25, -1.58, -1.58, -1.47], "images_eV": [0.72, 0.73, 0.36, 0.1, -0.32], "images_cell_moment_muB": [1.7, 1.6, 1.5, 0.3, 0.0]}, {"minimum_eV": -0.32, "nearest_neighbours_A": {"S": [2.15, 2.15, 2.16], "Ta": [2.16]}}, {"hop": "not climbed, as it looked far lower than the highest"}, {"minimum_eV": -0.18, "height_A": -2.01, "nearest_neighbours_A": {"S": [2.15, 2.15, 2.16], "Ta": [2.78, 2.78, 2.82]}}], "crosses_this_far_from_the_axis_A": 3.8, "higher_paths_tops_eV": [2.17, 2.46]}, "structures": {"about": "Cartesian positions in Å, from rev-vdW-DF2, of the guest and of 24 of the sheet's atoms about its way.", "cell": [[13.302, 0.0, 0.0], [-6.651, 11.52, 0.0], [0.0, 0.0, 17.0]], "empty": ["Ta -1.56 0.92 -0.04", "O 0.02 -0.03 0.97", "S 0.00 0.00 -1.77", "S -1.64 2.83 1.54", "S -1.69 2.88 -1.56", "Ta -0.03 -1.82 -0.04", "S 1.62 -2.82 1.55", "S 1.64 -2.88 -1.55", "Ta 1.55 0.95 -0.03", "S 3.25 0.01 1.54", "S 3.32 0.02 -1.54", "Ta 0.03 3.80 -0.02", "S 1.65 2.83 1.56", "S 1.69 2.87 -1.58", "S 0.00 5.75 1.53", "S -0.01 5.76 -1.55", "Ta 3.33 -1.94 -0.01", "Ta 5.00 0.95 0.03", "Ta 3.31 3.86 0.02", "S 4.96 2.87 1.59", "S 4.98 2.88 -1.52", "S -3.26 0.00 1.53", "S -3.33 0.02 -1.54", "S -1.62 -2.84 1.56"], "landing_from_above": ["Fe 1.37 -0.79 1.98", "Ta -1.60 0.93 -0.05", "O -0.06 0.03 1.04", "S 0.01 -0.01 -1.72", "S -1.65 2.84 1.53", "S -1.68 2.88 -1.58", "Ta -0.03 -1.86 -0.07", "S 1.63 -2.94 1.64", "S 1.66 -2.88 -1.52", "Ta 1.60 0.96 -0.07", "S 3.36 0.06 1.63", "S 3.33 0.00 -1.51", "Ta 0.00 3.81 -0.03", "S 1.63 2.84 1.56", "S 1.68 2.89 -1.59", "S -0.01 5.75 1.54", "S -0.01 5.77 -1.55", "Ta 3.35 -1.94 0.04", "Ta 5.04 0.98 0.01", "Ta 3.31 3.83 0.01", "S 4.99 2.89 1.57", "S 4.98 2.89 -1.55", "S -3.28 0.01 1.53", "S -3.33 0.02 -1.57", "S -1.64 -2.82 1.56"], "landing_from_below": ["Fe 1.67 -0.96 -2.12", "Ta -1.59 0.92 -0.01", "O 0.04 -0.03 0.86", "S -0.19 0.11 -1.91", "S -1.63 2.82 1.58", "S -1.72 2.89 -1.52", "Ta -0.05 -1.84 -0.12", "S 1.62 -2.79 1.47", "S 1.65 -3.07 -1.65", "Ta 1.57 0.96 -0.12", "S 3.23 0.00 1.47", "S 3.48 0.11 -1.65", "Ta 0.01 3.80 -0.01", "S 1.64 2.80 1.54", "S 1.68 2.91 -1.60", "S 0.00 5.75 1.55", "S -0.01 5.76 -1.54", "Ta 3.35 -1.94 -0.07", "Ta 5.05 0.97 0.06", "Ta 3.31 3.84 0.03", "S 4.95 2.88 1.63", "S 5.02 2.91 -1.49", "S -3.25 0.00 1.57", "S -3.36 0.04 -1.51", "S -1.60 -2.82 1.54"], "deepest_minimum": ["Fe 1.67 0.97 -1.05", "Ta -1.63 0.90 -0.06", "O -0.21 -0.12 1.16", "S -0.10 -0.05 -1.75", "S -1.62 2.81 1.52", "S -1.65 2.86 -1.57", "Ta -0.03 -1.86 -0.07", "S 1.63 -2.81 1.51", "S 1.66 -2.86 -1.57", "Ta 1.47 0.85 1.10", "S 3.52 -0.12 1.77", "S 3.46 -0.06 -1.67", "Ta 0.05 3.84 -0.02", "S 1.65 3.10 1.77", "S 1.68 3.03 -1.67", "S -0.03 5.77 1.52", "S -0.02 5.75 -1.60", "Ta 3.35 -1.88 -0.02", "Ta 4.97 0.92 0.00", "Ta 3.28 3.84 0.00", "S 4.98 2.88 1.53", "S 4.98 2.87 -1.53", "S -3.30 0.00 1.51", "S -3.34 0.02 -1.62", "S -1.65 -2.86 1.51"], "top_of_the_path": ["Fe 3.02 2.13 -0.62", "Ta -1.72 0.89 -0.15", "O -0.17 -0.06 0.86", "S -0.28 -0.26 -1.96", "S -1.56 2.80 1.42", "S -1.82 2.82 -1.72", "Ta -0.05 -1.95 -0.10", "S 1.66 -2.73 1.52", "S 1.61 -2.94 -1.64", "Ta 1.25 0.61 -0.38", "S 3.18 0.18 1.30", "S 3.39 0.13 -1.73", "Ta -0.12 3.82 -0.29", "S 1.71 2.85 1.05", "S 1.34 2.64 -1.94", "S -0.02 5.66 1.46", "S 0.07 5.83 -1.64", "Ta 3.24 -1.84 -0.15", "Ta 5.21 0.96 0.12", "Ta 3.79 4.04 0.70", "S 5.33 2.82 1.98", "S 5.00 3.00 -1.29", "S -3.25 -0.01 1.57", "S -3.44 -0.06 -1.59", "S -1.64 -2.75 1.62"]}, "notes_on_the_results": {"doubts": ["The path crosses the sheet about 3.8 Å from the defect's middle, and so beside the opening."]}, "run_times": ["relaxation with rev-vdW-DF2 in our DFT code (3 atoms): 9 s on 8 vCPUs (AMD EPYC).", "starting structures, relaxed by the learned potential PET-MAD-S 1.6 (48 atoms): 43 s on 4 vCPUs (AMD EPYC).", "rev-vdW-DF2 relaxations in our DFT code, with searches for lower electronic states, 29 runs (48 to 49 atoms): 152 to 1,104 s each on 16 vCPUs (AMD EPYC, AMD EPYC 9755, Intel Xeon).", "a search for resting places and paths, by the learned potential PET-MAD-S 1.6 (49 atoms): 1,220 s on 8 vCPUs (AMD EPYC).", "rev-vdW-DF2 climbing elastic band in our DFT code, with a search for lower electronic states at its top, 11 runs (49 atoms): 750 to 4,173 s each on 16 vCPUs (AMD EPYC, Intel Xeon).", "single points in our DFT code, with searches for lower electronic states, by rev-vdW-DF2, r²SCAN+rVV10, RPBE, 6 runs (1 to 49 atoms): 621 to 5,712 s each on 16 vCPUs (AMD EPYC, AMD EPYC 9755, Intel Xeon).", "single points in our DFT code, with searches for lower electronic states, by rev-vdW-DF2 (48 atoms): 227 s on 16 vCPUs (AMD EPYC).", "rev-vdW-DF2 relaxation of the solid metal in our DFT code (1 atoms): 30 s on 8 vCPUs (Intel Xeon)."]}